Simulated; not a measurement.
{"formula": "ZrTi2Pd4As4", "space_group": "Pm", "property": "Bader charges", "method": {"name": "r²SCAN, with Bader's analysis of the density", "program": "our DFT code", "known_error": "In our tests on over 100 crystals, our DFT code's and VASP's mean charges of an element differed by 0.01 e in the median, and by about 0.3 e at most, in perchlorates, where our DFT code's match a calculation with all the electrons."}, "notes": ["Sites are numbered by element in the order of the structure's list, and are given only where an element's atoms differ by 0.05 e or more.", "A Bader charge is not an oxidation state: in a salt it's usually smaller, and in an alloy it also counts how the atoms share the space.", "Our own script averages the atoms' charges, and gives any maximum of the density on a bond between two like atoms of a non-metal or metalloid to those atoms.", "Electrons between the atoms, as in an electride, count as an atom's unless the density has a maximum there."], "values": {"mean_charges_e": {"Zr": 1.73, "Ti": 1.46, "Pd": -0.44, "As": -0.72}, "charges_of_unlike_sites_e": {"Pd1": -0.49, "Pd2": -0.5, "Pd3": -0.38, "Pd4": -0.4, "As1": -0.72, "As2": -0.93, "As3": -0.72, "As4": -0.52}, "mean_basin_volumes_Å3": {"Zr": 13.7, "Ti": 10.7, "Pd": 18.0, "As": 20.5}}, "structure": {"cell": {"a": 6.413, "b": 3.866, "c": 7.617, "beta": 90.59}, "sites": [["Zr", "1a", 0, 0, 0], ["Ti", "1b", 0.0846, 0.5, 0.379], ["Ti", "1b", 0.5775, 0.5, 0.5043], ["Pd", "1a", 0.3942, 0, 0.2527], ["Pd", "1a", 0.9037, 0, 0.6282], ["Pd", "1b", 0.1795, 0.5, 0.7485], ["Pd", "1b", 0.6853, 0.5, 0.1236], ["As", "1a", 0.3139, 0, 0.5699], ["As", "1a", 0.7995, 0, 0.3194], ["As", "1b", 0.2854, 0.5, 0.0695], ["As", "1b", 0.7543, 0.5, 0.8029]], "relaxed_in": "r²SCAN", "starting_structure": "a calculated one from the Open Quantum Materials Database"}, "ground_state": {"method": "r²SCAN", "program": "our DFT code", "energy_above_hull_meV_per_atom": 2, "magnetic_order": "none"}, "run_times": {"this_property": ["Our DFT code, r²SCAN single point with Bader charges (11 atoms, 480 k-points): 28 s on 16 vCPUs (AMD EPYC)."]}}